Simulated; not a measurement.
{"formula": "Y4AuGe8", "space_group": "Pmm2", "property": "orbital make-up of the electronic states", "method": {"name": "r²SCAN, with Löwdin's projections of the states", "program": "our DFT code", "known_error": "In our tests on 61 crystals, our DFT code and VASP agreed within 0.05 eV on a centre and 1 point on a share nine times in ten, but another choice of orbitals often changes a share by 10 to 60% of itself, and typically moves a centre by 0.1 eV, or by 0.3 for an early metal's d and 0.7 for a metal's p."}, "notes": ["Our DFT code projects the states on free atoms' orbitals, made orthogonal by Löwdin's method, and our own script averages over energy, so counts and shares are approximate.", "A shell's centre is the mean energy of the middle 80% of its filled states, over all its element's atoms, and its marks are the means around their 10% and 90% points. Its count includes its share of the bonds, so a formally empty shell has one too.", "Energies are from the Fermi level, and states are counted down to −12 eV, or −17 for Y 4d, Ge 4s and Ge 4p. A shell may have gaps between its marks, so its centre is a mean and needn't be a level. Weight in a distant band can pull a mark far out, and the centre too.", "Densities of states are of both spins, and are converged to about 5%, except beside narrow peaks and in dips. Those at the Fermi level are averaged over about 0.1 eV, so beside a steep edge they take in its tail.", "The rest of the states lies in shells that aren't named, such as most elements' outer s, or in no orbital, as between the atoms. Most metals' empty p shells aren't projected on, so their neighbours' counts and shares take in part of that weight.", "The d shell of Y is wide enough to take in part of the neighbours' states, so its weight in the filled states and at the Fermi level can be too high.", "These states are calculated without spin–orbit coupling, which would split Au 5d."], "values": {"filled_shells": {"Y 4d": {"electrons_per_atom": 2.1, "centre_eV": -2.61, "lower_mark_eV": -8.2, "upper_mark_eV": -0.5}, "Au 5d": {"electrons_per_atom": 9.5, "centre_eV": -5.78, "lower_mark_eV": -7.2, "upper_mark_eV": -4.1}, "Ge 4s": {"electrons_per_atom": 1.4, "centre_eV": -8.44, "lower_mark_eV": -11.2, "upper_mark_eV": -3.6}, "Ge 4p": {"electrons_per_atom": 2.8, "centre_eV": -2.97, "lower_mark_eV": -7.8, "upper_mark_eV": -0.8}}, "states_at_the_fermi_level_per_eV_per_atom": 0.27, "mean_states_per_eV_per_atom_in_ranges_from_the_fermi_level": {"−1.5 to 0 eV": 0.49, "−0.3 to 0 eV": 0.3, "0 to 0.3 eV": 0.3, "0 to 1.5 eV": 0.33}, "shares_at_the_fermi_level_percent": {"Ge 4p": 47, "Y 4d": 43, "Ge 4s": 5, "Au 5d": 2, "the rest": 4}, "states_at_the_fermi_level_per_eV_per_atom_of_its_element": {"Y 4d": 0.39, "Au 5d": 0.054, "Ge 4s": 0.021, "Ge 4p": 0.21}}, "structure": {"cell": {"a": 3.929, "b": 4.049, "c": 17.233}, "sites": [["Y", "1a", 0, 0, 0], ["Y", "1b", 0, 0.5, 0.4762], ["Y", "1c", 0.5, 0, 0.2028], ["Y", "1d", 0.5, 0.5, 0.6835], ["Au", "1a", 0, 0, 0.7612], ["Ge", "1a", 0, 0, 0.3441], ["Ge", "1a", 0, 0, 0.6163], ["Ge", "1b", 0, 0.5, 0.1492], ["Ge", "1b", 0, 0.5, 0.8622], ["Ge", "1c", 0.5, 0, 0.527], ["Ge", "1c", 0.5, 0, 0.8632], ["Ge", "1d", 0.5, 0.5, 0.0565], ["Ge", "1d", 0.5, 0.5, 0.3354]], "relaxed_in": "r²SCAN", "starting_structure": "a calculated one from the Alexandria database"}, "ground_state": {"method": "r²SCAN", "program": "our DFT code", "energy_above_hull_meV_per_atom": 68, "magnetic_order": "none"}, "notes_on_the_results": {"notes": ["Within 1.5 eV of the Fermi level the density of states, per eV and atom and averaged over about 0.1 eV, is highest (0.61) at −1.05 eV. Within 1.5 eV of the Fermi level it is lowest (0.21) at +0.60 eV."]}, "run_times": {"this_property": ["Our DFT code, r²SCAN single point with density of states (13 atoms, 243 k-points, 1,088-point k-mesh for the density of states): 2.5 min on 16 vCPUs (Intel Xeon)."]}}